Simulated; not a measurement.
{"formula": "HfZr3Ga2", "space_group": "Fmm2", "property": "relaxed structure and formation energy", "method": {"name": "r²SCAN", "program": "dft", "known_error": "On alloys and other crystals with few anions or none in our tests, it missed measured formation enthalpies by 0.05 eV per atom and volumes by 1.5% on average. Its competing phases and elements may have used any of our builds. Put on one zero, their energies agreed within 0.13 meV per atom in nine of ten, but about one magnetic run in fifty ended in another state."}, "notes": ["A learned potential took the relaxation's first steps, and DFT finished it. No distortion of lower symmetry was looked for, except any that an order of spins or orbitals brings, so the crystal may be unstable against one.", "The values with spin–orbit coupling rest on a further run, with no atom moved. All the others leave it out.", "The hull is built from a list of measured and predicted phases of these elements, in the same method. Most of those were relaxed by a learned potential and then loosely by DFT, which in a few left the potential's cell as it was.", "In our tests the cohesive energies of 22 transition metals missed by 0.4 eV per atom on average, and a compound carries its elements' errors in proportion.", "The states at the Fermi level are averaged over about 0.1 eV.", "A label such as Zr1 counts that element's sites, in the structure's order.", "The formation energy is relative to hcp Hf, ω-Zr (lower in r²SCAN than its usual form) and α-Ga.", "Our list of phases has no other structure of this formula, so none was compared."], "values": {"formation_energy_eV_per_atom": -0.512, "energy_above_hull_meV_per_atom": 4, "cohesive_energy_eV_per_atom": 5.36, "band_gap_eV": 0.0, "states_at_fermi_level_per_eV_per_atom": 0.84, "unenhanced_sommerfeld_coefficient_mJ_per_K2_per_mol_of_atoms": 1.97, "density_g_per_cm3": 8.12, "volume_Å3_per_atom": 20.15, "magnetic_order": "none", "formation_energy_with_spin_orbit_eV_per_atom": -0.513, "band_gap_with_spin_orbit_eV": 0.0, "states_at_fermi_level_with_spin_orbit_per_eV_per_atom": 0.84, "dimensions_of_bonding": 3, "is_polar": true, "nearest_neighbours_Å": {"Ga–Ga": 2.7, "Hf–Ga": 2.86, "Zr–Ga": 2.86, "Zr–Zr": 2.88}, "neighbours": {"Hf": "4 Ga at 2.86 Å and 11 Zr at 2.95 to 3.59 Å", "Zr1": "4 Ga at 2.86 Å, 3 Hf (1 at 2.95 and 2 at 3.25 Å) and 8 Zr (4 at 3.40, 2 at 3.58 and 2 at 3.59 Å)", "Zr2": "7 Zr (1 at 2.88 and 6 at 3.26 to 3.59 Å), 4 Ga (2 at 2.88 and 2 at 2.89 Å) and 4 Hf (2 at 3.39, 1 at 3.58 and 1 at 3.59 Å)", "Ga": "2 Ga at 2.70 Å, 6 Zr (2 at 2.86, 2 at 2.88 and 2 at 2.89 Å) and 2 Hf at 2.86 Å"}, "lowest_mixture_of_other_formulas": [{"formula": "Zr3Ga2", "space_group": "P4/mbm", "share_of_atoms": 0.833, "formation_energy_eV_per_atom": -0.619, "structure_is_from": "the Materials Project"}, {"formula": "Hf", "share_of_atoms": 0.167}], "energy_above_that_mixture_meV_per_atom": 4}, "structure": {"cell": {"a": 5.398, "b": 9.411, "c": 9.522}, "sites": [["Hf", "4a", 0, 0, 0], ["Zr", "4a", 0, 0, 0.3101], ["Zr", "8c", 0, 0.1529, 0.6545], ["Ga", "8b", 0.25, 0.25, 0.4047]], "relaxed_in": "r²SCAN", "before_relaxation": {"source": "a calculated one from the Open Quantum Materials Database", "space_group": "Fmm2", "cell": {"a": 5.417, "b": 9.427, "c": 9.537}, "sites": [["Hf", "4a", 0, 0, 0], ["Zr", "4a", 0, 0, 0.3094], ["Zr", "8c", 0, 0.1534, 0.6546], ["Ga", "8b", 0.25, 0.25, 0.4047]]}}, "notes_on_the_results": {"notes": ["The relaxed crystal is itself among the listed phases, one from OQMD.", "No lower state came from starting with parallel or opposed spins."]}, "run_times": {"relaxation_and_ground_state": ["The learned potential PET-MAD, first guess at the structure, which DFT may not use (6 atoms): 15 s on 4 vCPUs (AMD EPYC).", "r²SCAN single point, 17 runs: from 9 s (6 atoms, 256 k-points, light settings) to 36 s (12 atoms, 128 k-points, spin-polarised, light settings) on 4 vCPUs (AMD EPYC), summing to 6.0 min.", "r²SCAN relaxation (6 atoms, 7×7×7 k-mesh, 6 steps): 25 s on 4 vCPUs (AMD EPYC).", "r²SCAN relaxation (6 atoms, 9×9×9 k-mesh, 4 steps): 12 s on 16 vCPUs (AMD EPYC).", "r²SCAN single point with band energies (6 atoms, 360 k-points, bands at 280 k-points): 19 s on 16 vCPUs (AMD EPYC).", "r²SCAN single point with density of states (6 atoms, 162 k-points, 1,296-point k-mesh for the density of states): 20 s on 4 vCPUs (AMD EPYC).", "r²SCAN+SOC single point with density of states (6 atoms, 162 k-points, 1,296-point k-mesh for the density of states): 20 s on 16 vCPUs (AMD EPYC).", "Together these used 42 vCPU-minutes."]}}